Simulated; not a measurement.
{"formula": "SrMnSi4O10", "space_group": "P4/ncc", "property": "altermagnetism and spin splitting", "method": {"name": "r²SCAN+U (U = 1.7 eV on Mn)", "program": "dft", "known_error": "Its classing of a given order agreed with a second analysis for all 137 antiferromagnets in our tests, so it is as sure as the calculated order and structure."}, "notes": ["These values belong to the calculated collinear order, which may well not be the real one, and another order would have others.", "The remaining notes are on the crystal's structure and ground state.", "In our tests on oxides of divalent Mn or Ni, the gap in r²SCAN with a U was mostly too narrow, by up to 1.8 eV.", "r²SCAN+U can choose the wrong magnetic order, or give one to a crystal that really has none."], "caution": "Some of these results are doubtful; see the notes after them.", "structure": {"origin_choice": 2, "cell": {"a": 7.552, "c": 15.528}, "sites": [["Sr", "4b", 0.75, 0.25, 0], ["Mn", "4c", 0.25, 0.25, 0.0817], ["Si", "16g", 0.0092, 0.0764, 0.3496], ["O", "8f", 0.5382, 0.4618, 0.25], ["O", "16g", 0.0053, 0.2098, 0.868], ["O", "16g", -0.0052, 0.6297, 0.415]], "relaxed_in": "r²SCAN+U (U = 1.7 eV on Mn)", "starting_structure": "a guess, made by putting other elements into a known structure and scaling its cell"}, "values": {"is_altermagnet": false, "largest_spin_moment_within_a_sphere_μB": 4.12, "best_other_order_less_best_altermagnet_meV_per_magnetic_atom": -0.1}, "ground_state": {"method": "r²SCAN+U", "program": "dft", "energy_above_hull_meV_per_atom": 27, "magnetic_order": "antiferromagnetic", "kind_of_order_is_decided_in_this_method": false}, "notes_on_the_results": {"notes": ["In the calculated order, spins are opposed in all of the Mn–Mn pairs at 5.91 Å and in all at 7.47 Å. The real crystal's pattern can be another.", "It isn't an altermagnet, since an inversion takes one spin's atoms to the other's, which makes the two spins' bands the same at every k-point. Of the orders that were searched, the best altermagnet lies within 0.5 meV per Mn of it, which is too close to rank. That compares the best order of each sort on the structure and k-points of the search's rougher runs, and so leaves out what each gains by relaxing.", "The remaining notes are on the crystal's structure and ground state.", "The magnetic order is undecided, since the lowest states are too close to rank with confidence.", "The gap depends on the order: in r²SCAN+U and on the same k-points, another state, with a net moment of 5.0 μB per formula unit, has a gap that is 0.13 eV narrower."]}}